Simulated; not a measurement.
{"formula": "TlGaTe2", "space_group": "I4/mcm", "property": "electronic permittivity and Born charges", "method": {"name": "HSE06 perturbation theory, with the ions held, on the structure from r²SCAN+rVV10", "program": "dft", "known_error": "In our tests of HSE06 on 19 crystals without moments, the electronic permittivity was typically 2% from the measured one, and at worst 35% too low."}, "notes": ["The indices and the reflectance, at normal incidence, hold well below the gap and above the vibrations, and the polarisability is by Clausius and Mossotti's relation. A single permittivity is a mean over directions, and the single index and the reflectance follow from the mean electronic permittivity. The principal indices are listed lowest first, and the birefringence is their spread.", "Tensors have x along a and y in the plane of a and b, and a Born tensor is that of the atom at its site's listed position, with a row for each direction of the field.", "The structure's stability wasn't tested in HSE06.", "The values leave out spin–orbit coupling.", "The remaining notes are on the crystal's structure and ground state.", "Without spin–orbit coupling, a narrow gap in r²SCAN+rVV10 of a compound of Sb, Te, Hg or Tl can be too wide as well as too narrow.", "With spin–orbit coupling a gap in r²SCAN+rVV10 is usually too narrow, so it needn't be nearer the real one than the gap without."], "caution": "Some of these results are doubtful; see the notes after them.", "values": {"electronic_permittivity": 11.2, "refractive_index": 3.35, "principal_refractive_indices": [3.3, 3.3, 3.449], "birefringence": 0.149, "reflectance_below_the_gap": 0.292, "electronic_polarisability_Å3_per_formula_unit": 22.6, "electronic_permittivity_tensor": [[10.9, 0, 0], [0, 10.9, 0], [0, 0, 11.9]], "born_charges_e": [{"site": "Tl", "mean": 2.52, "tensor": [[2.71, 0, 0], [0, 2.71, 0], [0, 0, 2.15]]}, {"site": "Ga", "mean": 2.75, "tensor": [[2.12, 0, 0], [0, 2.12, 0], [0, 0, 4.01]]}, {"site": "Te", "mean": -2.64, "tensor": [[-2.42, -0.1, 0], [-0.1, -2.42, 0], [0, 0, -3.08]]}]}, "structure": {"cell": {"a": 8.465, "c": 6.837}, "sites": [["Tl", "4a", 0, 0, 0.25], ["Ga", "4b", 0, 0.5, 0.25], ["Te", "8h", 0.1691, 0.6691, 0]], "relaxed_in": "r²SCAN+rVV10", "starting_structure": "a measured one from the Crystallography Open Database"}, "ground_state": {"method": "r²SCAN+rVV10", "program": "dft", "energy_above_hull_meV_per_atom": 0, "magnetic_order": "none"}, "notes_on_the_results": {"notes": ["Where the gap without exact exchange is narrow or closed, as it is here, HSE06's electronic permittivity can be far off."]}, "run_times": {"this_property": ["HSE06 single point (8 atoms, 32 k-points): 34 s on 16 vCPUs (Intel Xeon).", "HSE06 DFPT permittivity and Born charges with their ground state (8 atoms, 32 k-points, 192-point k-mesh for the field's response in a reduced basis, 480-point k-mesh for the sum of the electric susceptibility, 2×2×2 k-mesh for the exact exchange in that response): 36 min on 16 vCPUs (Intel Xeon).", "Together these used 9.6 vCPU-hours."]}}